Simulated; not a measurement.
{"formula": "Ca2PtRuO6", "space_group": "C2/m", "property": "relaxed structure and formation energy", "method": {"name": "r²SCAN", "program": "dft", "known_error": "On oxides and halides in our tests, it missed measured formation enthalpies by 0.07 eV per atom and volumes by 1% on average. Its competing phases and elements may have used any of our builds. Put on one zero, their energies agreed within 0.13 meV per atom in nine of ten, but about one magnetic run in fifty ended in another state."}, "notes": ["A learned potential took the relaxation's first steps, and DFT finished it. No distortion of lower symmetry was looked for, except any that an order of spins or orbitals brings, so the crystal may be unstable against one.", "The values with spin–orbit coupling rest on a further run, with no atom moved and the spins started along c. All the others leave it out.", "The hull is built from a list of measured and predicted phases of these elements, in the same method. Most of those were relaxed by a learned potential and then loosely by DFT, which in a few left the potential's cell as it was.", "In our tests the cohesive energies of 22 transition metals missed by 0.4 eV per atom on average, and a compound carries its elements' errors in proportion.", "A label such as O1 counts that element's sites, in the structure's order.", "The formation energy is relative to fcc Ca, fcc Pt, hcp Ru and O₂ molecules.", "Our list of phases has no other structure of this formula, so none was compared.", "Its two gaps alone don't show whether spin–orbit coupling has inverted the bands.", "Without a U, r²SCAN can turn an insulating oxide or halide with moments into a metal.", "The magnetic orders were compared without spin–orbit coupling, which is strong on Ru, and can change which is lowest.", "r²SCAN can give a metal moments that are too large, or that the real one lacks, and can choose the wrong order."], "caution": "Some of these results are doubtful; see the notes after them.", "values": {"formation_energy_eV_per_atom": -1.87, "energy_above_hull_meV_per_atom": 70, "cohesive_energy_eV_per_atom": 5.19, "band_gap_eV": 0.0, "states_at_fermi_level_per_eV_per_atom": 0.03, "unenhanced_sommerfeld_coefficient_mJ_per_K2_per_mol_of_atoms": 0.07, "density_g_per_cm3": 6.74, "volume_Å3_per_atom": 11.64, "magnetic_order": "antiferromagnetic", "kind_of_order_is_decided_in_this_method": true, "net_moment_μB_per_formula_unit": 0.0, "formation_energy_with_spin_orbit_eV_per_atom": -1.88, "band_gap_with_spin_orbit_eV": 0.06, "dimensions_of_bonding": 3, "is_polar": false, "nearest_neighbours_Å": {"Ru–O": 1.98, "Pt–O": 2.02, "Ca–O": 2.26}, "neighbours": {"Ca": "7 O (5 at 2.26 to 2.36 and 2 at 2.82 Å) [4 more O at 3.14 to 3.19 Å]", "Pt": "6 O (4 at 2.02 and 2 at 2.05 Å) [PtO₆ octahedron, angles 84 to 96°]", "Ru": "6 O (4 at 1.98 and 2 at 2.01 Å) [RuO₆ octahedron]", "O1": "1 Ru at 2.01 Å, 1 Pt at 2.05 Å and 3 Ca (1 at 2.26 and 2 at 2.82 Å)", "O2": "1 Ru at 1.98 Å, 1 Pt at 2.02 Å (Ru–O–Pt 151°) and 2 Ca at 2.34 and 2.36 Å"}, "shortest_distances_of_other_pairs_Å": {"Ca–Ru": 3.26, "Ca–Pt": 3.3, "Ca–Ca": 3.72, "Pt–Ru": 3.87}, "lowest_mixture_of_other_formulas": [{"formula": "Ca4Ru2O9", "space_group": "P2_1/c", "share_of_atoms": 0.5, "formation_energy_eV_per_atom": -2.36, "structure_is_by_analogy": true}, {"formula": "CaPt3O6", "space_group": "Cmmm", "share_of_atoms": 0.333, "formation_energy_eV_per_atom": -1.242, "structure_is_by_analogy": true}, {"formula": "CaRuO3", "space_group": "Pnma", "share_of_atoms": 0.167, "formation_energy_eV_per_atom": -2.075, "structure_is_from": "the Materials Project"}], "energy_above_that_mixture_meV_per_atom": 70}, "structure": {"cell": {"a": 9.47, "b": 5.449, "c": 5.511, "beta": 125.07}, "sites": [["Ca", "4i", 0.251, 0, 0.7314], ["Pt", "2a", 0, 0, 0], ["Ru", "2d", 0, 0.5, 0.5], ["O", "4i", 0.2538, 0, 0.1445], ["O", "8j", 0.0646, 0.249, 0.3203]], "relaxed_in": "r²SCAN", "before_relaxation": {"source": "a calculated one from the Alexandria database", "space_group": "C2/m", "cell": {"a": 9.556, "b": 5.514, "c": 5.586, "beta": 124.77}, "sites": [["Ca", "4i", 0.2497, 0, 0.7289], ["Pt", "2a", 0, 0, 0], ["Ru", "2d", 0, 0.5, 0.5], ["O", "4i", 0.2554, 0, 0.1421], ["O", "8j", 0.0671, 0.2498, 0.3239]]}}, "notes_on_the_results": {"notes": ["The states at the Fermi level are averaged over about 0.1 eV. Its bands overlap so little that this average may be what gives it most of them, so they and the Sommerfeld coefficient are only rough.", "Through its 7 O, Ca shares edges with 4 Ca, 3 Pt and 3 Ru, and corners with 2 Ca, 1 Pt and 1 Ru. Through its 6 O, Pt shares edges with 6 Ca, and corners with 2 Ca and 6 Ru. Through its 6 O, Ru shares edges with 6 Ca, and corners with 2 Ca and 6 Pt.", "Any gap is under 0.05 eV, as the valence and conduction bands touch or nearly do. They are at most 0.04 eV apart."]}, "run_times": {"relaxation_and_ground_state": ["The learned potential PET-MAD, first guess at the structure, which DFT may not use (10 atoms): 16 s on 4 vCPUs (Intel Xeon).", "r²SCAN single point, 7 runs (10 atoms): from 5 s (162 k-points, light settings) to 16 s (6×6×6 k-mesh, spin-polarised, light settings) on 4 vCPUs, summing to 86 s.", "r²SCAN single point, 10 runs (spin-polarised): from 6 s (20 atoms, 90 k-points, light settings) to 27 s (20 atoms, 405 k-points) on 16 vCPUs, summing to 2.3 min.", "r²SCAN relaxation, 2 runs (spin-polarised): 15 s (10 atoms, 7×7×7 k-mesh, 6 steps) and 23 s (20 atoms, 192 k-points, 4 steps) on 16 vCPUs (AMD EPYC).", "r²SCAN single point with band energies, 2 runs (20 atoms, 405 k-points, spin-polarised): 25 s (bands at 21 k-points) and 59 s (bands at 243 k-points) on 16 vCPUs (AMD EPYC).", "r²SCAN single point with density of states (20 atoms, 81 k-points, 648-point k-mesh for the density of states, spin-polarised): 20 s on 16 vCPUs (AMD EPYC).", "r²SCAN+SOC single point with density of states (20 atoms, 81 k-points, 648-point k-mesh for the density of states): 3.7 min on 16 vCPUs (AMD EPYC).", "r²SCAN+SOC single point with band energies, 2 runs (20 atoms, 81 k-points): 32 s (bands at 12 k-points) and 33 s (with a search for the band edges over many further k-points) on 16 vCPUs (AMD EPYC).", "Together these used 2.6 vCPU-hours."]}}